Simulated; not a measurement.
{"series": "β-Hydride elimination from X in YX3, in the gas", "what_changes": "the ligand X", "about": "These values are gathered from the members' own records, and the series may have further members that aren't given here. A pair of members is compared in the methods that have both. The methods disagree on it if two put it in opposite orders, each by more than any stated margin, and it's otherwise too close to tell if one is within that margin. Signs are counted likewise. A percentage is null where the mean size is within the margin. Agreement between methods doesn't show that they're right.", "quantities": [{"quantity": "the reaction's enthalpy at 298 K, in kJ/mol", "methods_and_checks": ["Single points, in Gaussian bases, on PBE0-D3(BJ) structures, with shared vibrational and spin–orbit terms. CCSD(T) is in a triple-zeta basis, with MP2's correction to quadruple zeta. A member may never have been made. The check that follows covers only the members that are marked as within it. On 16 measured enthalpies of reductive elimination (of H2, CH4, SiH4 or a halogen, mostly from groups 13 and 14), ωB97M-V is off by a mean of 11 kJ/mol (3.7%), and passes the marks that were set beforehand."], "members": [{"member": "Y(nPr)3 (X = nPr, propyl)", "ωB97M-V": 101.7, "PBE0-D3(BJ)": 114.1, "r²SCAN-D4": 110.1, "ωB97M(2)": 104.6, "CCSD(T)": 103.2}, {"member": "Y(iPr)3 (X = iPr, isopropyl)", "ωB97M-V": 93.5, "PBE0-D3(BJ)": 107.3, "r²SCAN-D4": 102.8, "ωB97M(2)": 96.8, "CCSD(T)": 96.3}, {"member": "Y(iBu)3 (X = iBu, isobutyl)", "ωB97M-V": 96.7, "PBE0-D3(BJ)": 106.1, "r²SCAN-D4": 101.8, "ωB97M(2)": 100.1, "CCSD(T)": 100.1}, {"member": "Y(tBu)3 (X = tBu, tert-butyl)", "ωB97M-V": 89.2, "PBE0-D3(BJ)": 101.6, "r²SCAN-D4": 97.6, "ωB97M(2)": 92.7, "CCSD(T)": 93.1}, {"member": "Y(vinyl)3 (X = vinyl, vinyl)", "ωB97M-V": 193.2, "PBE0-D3(BJ)": 210.0, "r²SCAN-D4": 207.0, "ωB97M(2)": 191.1, "CCSD(T)": 190.2}, {"member": "Y(NHMe)3 (X = NHMe, methylamido)", "ωB97M-V": 198.8, "PBE0-D3(BJ)": 214.8, "r²SCAN-D4": 210.1, "ωB97M(2)": 202.7, "CCSD(T)": 200.5}, {"member": "Y(NMe2)3 (X = NMe2, dimethylamido)", "ωB97M-V": 183.2, "PBE0-D3(BJ)": 197.0, "r²SCAN-D4": 191.9, "ωB97M(2)": 187.6, "CCSD(T)": 187.4}, {"member": "Y(NEtMe)3 (X = NEtMe, ethylmethylamido)", "ωB97M-V": 171.4, "PBE0-D3(BJ)": 180.5, "r²SCAN-D4": 178.7, "ωB97M(2)": 174.6, "CCSD(T)": 175.7}, {"member": "Y(NEt2)3 (X = NEt2, diethylamido)", "ωB97M-V": 181.4, "PBE0-D3(BJ)": 191.3, "r²SCAN-D4": 186.8, "ωB97M(2)": 183.8, "CCSD(T)": 185.3}, {"member": "Y(NiPr2)3 (X = NiPr2, diisopropylamido)", "ωB97M-V": 178.8, "PBE0-D3(BJ)": 184.6, "r²SCAN-D4": 177.2, "ωB97M(2)": 180.5}, {"member": "Y(OMe)3 (X = OMe, methoxo)", "ωB97M-V": 261.8, "PBE0-D3(BJ)": 273.5, "r²SCAN-D4": 274.6, "ωB97M(2)": 263.6, "CCSD(T)": 263.0}, {"member": "Y(OEt)3 (X = OEt, ethoxo)", "ωB97M-V": 237.8, "PBE0-D3(BJ)": 246.0, "r²SCAN-D4": 245.1, "ωB97M(2)": 241.6, "CCSD(T)": 243.8}, {"member": "Y(OiPr)3 (X = OiPr, isopropoxo)", "ωB97M-V": 224.3, "PBE0-D3(BJ)": 230.9, "r²SCAN-D4": 229.9, "ωB97M(2)": 229.3, "CCSD(T)": 233.1}], "agreement": {"margin": 4.0, "all methods": {"on_each_member's_sign": {"agree": 13, "disagree": 0}, "on_each_pair's_order": {"agree": 70, "disagree": 0, "too_close_to_tell": 8}}, "PBE0-D3(BJ) against ωB97M-V": {"on_each_member's_sign": {"agree": 13, "disagree": 0}, "on_each_pair's_order": {"agree": 75, "disagree": 0, "too_close_to_tell": 3}, "mean_difference": 11.2, "mean_absolute_difference_as_percent_of_the_mean_size": 6.6, "mean_absolute_difference_in_changes_between_members_as_percent_of_their_mean_size": 6.1}, "r²SCAN-D4 against ωB97M-V": {"on_each_member's_sign": {"agree": 13, "disagree": 0}, "on_each_pair's_order": {"agree": 73, "disagree": 0, "too_close_to_tell": 5}, "mean_difference": 7.83, "mean_absolute_difference_as_percent_of_the_mean_size": 4.7, "mean_absolute_difference_in_changes_between_members_as_percent_of_their_mean_size": 6.5}, "ωB97M(2) against ωB97M-V": {"on_each_member's_sign": {"agree": 13, "disagree": 0}, "on_each_pair's_order": {"agree": 74, "disagree": 0, "too_close_to_tell": 4}, "mean_difference": 2.86, "mean_absolute_difference_as_percent_of_the_mean_size": 1.9, "mean_absolute_difference_in_changes_between_members_as_percent_of_their_mean_size": 2.7}, "CCSD(T) against ωB97M-V": {"on_each_member's_sign": {"agree": 12, "disagree": 0}, "on_each_pair's_order": {"agree": 61, "disagree": 0, "too_close_to_tell": 5}, "mean_difference": 3.22, "mean_absolute_difference_as_percent_of_the_mean_size": 2.2, "mean_absolute_difference_in_changes_between_members_as_percent_of_their_mean_size": 4.5}}}, {"quantity": "the saddle point's enthalpy over the separate reactants at 298 K, in kJ/mol", "methods_and_checks": ["Single points, in Gaussian bases, on PBE0-D3(BJ) structures, with shared vibrational and spin–orbit terms. CCSD(T) is in a triple-zeta basis, with MP2's correction to quadruple zeta. A member may never have been made. The check that follows covers only the members that are marked as within it. A check on 9 measured activation energies (of β-hydride elimination from alkyls of B, Al and Ga, and of the decay of SiH4, Si2H6 and GeH4) missed its marks, as only 5 gave a saddle in PBE0. With ωB97M-V added for such saddles, 9 of the same cases give one, and ωB97M-V is off by a mean of 10 kJ/mol (6.3%), and most on Si2H6, whose saddle lies under its products. Its changes between like molecules are 83% off, and too few are clear for a verdict."], "members": [{"member": "Y(nPr)3 (X = nPr, propyl)", "note": "In enthalpy the saddle lies below the separate products, so parting those takes more than this barrier.", "ωB97M-V": 66.8, "PBE0-D3(BJ)": 66.8, "r²SCAN-D4": 59.9, "ωB97M(2)": 70.4, "CCSD(T)": 69.4}, {"member": "Y(iPr)3 (X = iPr, isopropyl)", "note": "In enthalpy the saddle lies below the separate products, so parting those takes more than this barrier.", "ωB97M-V": 57.2, "PBE0-D3(BJ)": 57.9, "r²SCAN-D4": 49.8, "ωB97M(2)": 59.2, "CCSD(T)": 56.4}, {"member": "Y(iBu)3 (X = iBu, isobutyl)", "note": "In enthalpy the saddle lies below the separate products, so parting those takes more than this barrier.", "ωB97M-V": 60.6, "PBE0-D3(BJ)": 59.0, "r²SCAN-D4": 52.5, "ωB97M(2)": 64.6, "CCSD(T)": 64.3}, {"member": "Y(tBu)3 (X = tBu, tert-butyl)", "note": "In enthalpy the saddle lies below the separate products, so parting those takes more than this barrier.", "ωB97M-V": 55.1, "PBE0-D3(BJ)": 52.0, "r²SCAN-D4": 43.1, "ωB97M(2)": 55.9, "CCSD(T)": 53.3}, {"member": "Y(vinyl)3 (X = vinyl, vinyl)", "note": "In enthalpy the saddle lies below the separate products, so parting those takes more than this barrier.", "ωB97M-V": 148.7, "PBE0-D3(BJ)": 155.9, "r²SCAN-D4": 149.9, "ωB97M(2)": 148.2, "CCSD(T)": 147.2}, {"member": "Y(NHMe)3 (X = NHMe, methylamido)", "note": "In enthalpy the saddle lies below the separate products, so parting those takes more than this barrier.", "ωB97M-V": 113.8, "PBE0-D3(BJ)": 125.4, "r²SCAN-D4": 114.9, "ωB97M(2)": 116.7, "CCSD(T)": 113.7}, {"member": "Y(NMe2)3 (X = NMe2, dimethylamido)", "note": "In enthalpy the saddle lies below the separate products, so parting those takes more than this barrier.", "ωB97M-V": 99.6, "PBE0-D3(BJ)": 106.9, "r²SCAN-D4": 96.0, "ωB97M(2)": 102.9, "CCSD(T)": 100.7}, {"member": "Y(NEtMe)3 (X = NEtMe, ethylmethylamido)", "note": "In enthalpy the saddle lies below the separate products, so parting those takes more than this barrier.", "ωB97M-V": 83.0, "PBE0-D3(BJ)": 89.2, "r²SCAN-D4": 80.6, "ωB97M(2)": 86.8, "CCSD(T)": 85.5}, {"member": "Y(NEt2)3 (X = NEt2, diethylamido)", "note": "In enthalpy the saddle lies below the separate products, so parting those takes more than this barrier.", "ωB97M-V": 90.4, "PBE0-D3(BJ)": 98.1, "r²SCAN-D4": 90.9, "ωB97M(2)": 93.5, "CCSD(T)": 92.2}, {"member": "Y(NiPr2)3 (X = NiPr2, diisopropylamido)", "note": "In enthalpy the saddle lies below the separate products, so parting those takes more than this barrier.", "ωB97M-V": 92.0, "PBE0-D3(BJ)": 96.5, "r²SCAN-D4": 85.9, "ωB97M(2)": 95.9}, {"member": "Y(OMe)3 (X = OMe, methoxo)", "note": "In enthalpy the saddle lies below the separate products, so parting those takes more than this barrier.", "ωB97M-V": 178.6, "PBE0-D3(BJ)": 189.4, "r²SCAN-D4": 185.3, "ωB97M(2)": 180.0, "CCSD(T)": 178.2}, {"member": "Y(OEt)3 (X = OEt, ethoxo)", "note": "In enthalpy the saddle lies below the separate products, so parting those takes more than this barrier.", "ωB97M-V": 140.2, "PBE0-D3(BJ)": 150.3, "r²SCAN-D4": 144.0, "ωB97M(2)": 144.6, "CCSD(T)": 145.2}], "agreement": {"margin": 4.0, "all methods": {"on_each_member's_sign": {"agree": 12, "disagree": 0}, "on_each_pair's_order": {"agree": 62, "disagree": 0, "too_close_to_tell": 4}}, "PBE0-D3(BJ) against ωB97M-V": {"on_each_member's_sign": {"agree": 12, "disagree": 0}, "on_each_pair's_order": {"agree": 63, "disagree": 0, "too_close_to_tell": 3}, "mean_difference": 5.12, "mean_absolute_difference_as_percent_of_the_mean_size": 6.0, "mean_absolute_difference_in_changes_between_members_as_percent_of_their_mean_size": 12.8}, "r²SCAN-D4 against ωB97M-V": {"on_each_member's_sign": {"agree": 12, "disagree": 0}, "on_each_pair's_order": {"agree": 63, "disagree": 0, "too_close_to_tell": 3}, "mean_difference": -2.77, "mean_absolute_difference_as_percent_of_the_mean_size": 5.0, "mean_absolute_difference_in_changes_between_members_as_percent_of_their_mean_size": 14.3}, "ωB97M(2) against ωB97M-V": {"on_each_member's_sign": {"agree": 12, "disagree": 0}, "on_each_pair's_order": {"agree": 62, "disagree": 0, "too_close_to_tell": 4}, "mean_difference": 2.73, "mean_absolute_difference_as_percent_of_the_mean_size": 2.8, "mean_absolute_difference_in_changes_between_members_as_percent_of_their_mean_size": 3.7}, "CCSD(T) against ωB97M-V": {"on_each_member's_sign": {"agree": 11, "disagree": 0}, "on_each_pair's_order": {"agree": 52, "disagree": 0, "too_close_to_tell": 3}, "mean_difference": 1.1, "mean_absolute_difference_as_percent_of_the_mean_size": 1.9, "mean_absolute_difference_in_changes_between_members_as_percent_of_their_mean_size": 5.5}}}]}